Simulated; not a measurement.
{"material": "NbC on ZnO(000-1)", "family": "contacts to zinc oxide and gallium oxide", "design": {"semiconductor": "ZnO", "face": "(000-1)", "contact": "NbC"}, "name": "NbC on ZnO(000-1)", "semiconductor": "ZnO", "semiconductor_face": "(000-1)", "contact": "NbC", "contact_structure": "rock salt", "contact_space_group": "Fm-3m", "spin": "none, so any magnetic order is left out", "terminating_element": null, "segregated_element": null, "method": "Periodic cells of alternating semiconductor and contact, each with two interfaces and its own orientation of the contact, which takes the strain. The learned potential PET-MAD chose each cell's endings and arrangement. Our DFT code then relaxed all but the semiconductor's middle in r²SCAN (PAW, 480 eV). A barrier joins r²SCAN's Fermi level to the bulk's HSE06 band edges through the electrostatic potential in that middle, with spin–orbit coupling in the valence edge. It is the named face's, and the interface energy is the mean of that face's and the opposite one's. The interface energy is against the bulk semiconductor and the strained contact, whose strain energy is the learned potential's, at the chemical potentials given, which are in the middle of any range that is left free, and against the pure element for any added atoms. That with no reservoir has each cell at the potentials that favour it least, of those that the two crystals allow. A relaxation has settled once its forces are under 0.12 eV/Å and the next step promises under 0.03 eV, or once they are under 0.35 eV/Å and two steps have gained under 0.03 eV.", "check_against_measurements": {"summary": "This method failed its comparison with measurements on such contacts. Against published electron barriers of 28 contacts on ZnO and β-Ga₂O₃, it was 0.57 eV off (root mean square), and 0.28 eV too low on average. The difference between two contacts was 0.75 eV off, which is worse than the 0.25 eV of predicting none, as it makes barriers vary with the metal far more than measured ones do. Compounds and interface energies are unchecked. That comparison came before the search was made to favour stoichiometric faces, and a rerun of most of its cases was still worse than predicting none. The calculated gaps of ZnO and β-Ga₂O₃ are only 2.50 and 4.19 eV, against a measured 3.35 (as quoted in Allen's thesis, University of Canterbury, 2008) and 4.88 (as quoted by Mock et al., Physical Review B 96, 245205, 2017), so hole barriers are probably too low. So these values are this method's, and aren't known to be a real contact's.", "properties": {}}, "notes": ["on this polar face the barrier is rough, as the potential's slope in the semiconductor's middle is followed in a straight line to the face", "every interface is clean and at 0 K; the search lets the outer 3 to 4 Å of each crystal mix, which for a reactive metal can take up most or all of the contact, as that may be only 11 Å thick", "the search is short and can miss the lowest arrangement, and the barriers have no image lowering or band bending", "the k-mesh is shifted to leave out the zone's centre, so states at a band's very edge aren't sampled; a negative barrier means that the Fermi level lies in the band, and its size is rough", "VASP supplied the band edges' small steps from the k-mesh to the true extrema, and the spin–orbit shift", "in choosing the cells, any more or less O than a stoichiometric face has was priced at whichever end of the semiconductor's range of chemical potentials favours it least", "the search could add or remove outer atoms, so the element that meets the contact needn't be the one that usually ends this face"], "caution": "Some of these results are doubtful; see the notes after them.", "electron_barrier_eV": -0.41, "hole_barrier_eV": 2.91, "hse06_band_gap_eV": 2.5, "interface_energy_J_per_m2": -1.42, "interface_energy_with_no_reservoir_J_per_m2": 0.83, "values_are": "means over the cells", "cells_without_a_result": 0, "barrier_standard_error_eV": 0.27, "barrier_standard_error_is": "from the 0.27 eV by which such a contact's cells usually scatter", "chemical_potentials_against_the_elements_eV": {"Zn": -1.64, "O": -1.64, "Nb": -0.69, "C": -0.69}, "cells": [{"contact_face": "(111)", "contact_strains_percent": [2.2, 2.2], "area_angstrom2": 27.3, "formula": "C15Nb19O26Zn23", "electron_barrier_eV": -0.41, "hole_barrier_eV": 2.91, "interface_energy_J_per_m2": -1.42, "rough_electron_barrier_at_the_opposite_face_eV": -0.28, "k_mesh": [6, 6, 1], "largest_force_eV_per_angstrom": 0.06, "relaxation_settled": true, "thickest_mixed_layer_angstrom": 0.1, "contact_atoms": 34, "contact_atoms_over_3.6_angstrom_from_the_semiconductors": 21, "structure_from_the_learned_potential": {"lattice_angstrom": [[4.858, 2.805, 0.0], [-4.858, 2.805, 0.0], [1.57, -0.985, 36.333]], "species": ["Nb", "Nb", "Nb", "C", "C", "C", "Nb", "Nb", "Nb", "O", "O", "O", "Zn", "Zn", "Zn", "O", "O", "O", "Zn", "Zn", "Zn", "O", "O", "O", "Zn", "Zn", "Zn", "O", "O", "O", "Zn", "Zn", "Zn", "O", "O", "O", "Zn", "Zn", "Zn", "O", "O", "O", "Zn", "Zn", "Zn", "O", "O", "O", "Zn", "Zn", "Zn", "O", "O", "O", "Zn", "Zn", "Nb", "O", "O", "Nb", "Nb", "Nb", "C", "C", "C", "Nb", "Nb", "Nb", "C", "C", "C", "Nb", "Nb", "Nb", "C", "C", "C", "Nb", "Nb", "Nb", "C", "C", "C"], "cartesian_positions_angstrom": [[0.005, 3.754, -13.63], [3.244, 3.754, -13.629], [-3.232, 3.753, -13.63], [0.005, 1.881, -12.411], [1.624, 4.685, -12.411], [-1.615, 4.686, -12.41], [4.861, 2.818, -11.254], [1.621, 2.818, -11.254], [-1.617, 2.818, -11.254], [0.004, 3.753, -10.09], [3.243, 3.754, -10.09], [1.624, 0.948, -10.09], [3.24, 3.748, -8.088], [0.001, 3.748, -8.088], [1.62, 0.943, -8.088], [4.86, 2.813, -7.518], [-1.618, 2.813, -7.518], [1.621, 2.813, -7.518], [-1.619, 2.809, -5.512], [0.0, 0.004, -5.512], [1.62, 2.809, -5.512], [1.62, 0.94, -4.922], [-1.619, 0.94, -4.922], [0.0, 3.744, -4.922], [1.619, 0.935, -2.929], [-1.619, 0.935, -2.929], [0.0, 3.74, -2.929], [-1.619, 2.805, -2.296], [0.0, 0.0, -2.296], [1.619, 2.805, -2.296], [-1.619, 2.805, -0.316], [0.0, 0.0, -0.316], [1.619, 2.805, -0.316], [1.619, 0.935, 0.316], [-1.619, 0.935, 0.316], [0.0, 3.74, 0.316], [1.619, 0.935, 2.296], [-1.619, 0.935, 2.296], [0.0, 3.74, 2.296], [-1.619, 2.805, 2.929], [0.0, 0.0, 2.929], [1.619, 2.805, 2.929], [-1.606, 2.793, 4.889], [-0.014, -0.012, 4.894], [1.619, 2.817, 4.889], [1.62, 0.932, 5.502], [-1.619, 0.931, 5.574], [-0.0, 3.737, 5.574], [-3.203, 3.751, 7.432], [-0.002, 3.686, 7.535], [3.2, 3.751, 7.535], [1.617, 2.765, 8.176], [-4.817, 2.82, 8.172], [-1.648, 2.809, 8.178], [1.577, 2.421, 10.138], [-1.96, 2.944, 10.142], [-4.838, 2.805, 10.236], [-0.01, 3.694, 10.393], [-1.656, 0.929, 10.394], [-3.348, 3.665, 12.512], [-0.039, 3.762, 12.554], [3.247, 3.677, 12.554], [-0.054, 1.839, 13.676], [1.576, 4.626, 13.677], [-1.651, 4.644, 13.683], [1.573, 2.756, 14.964], [-1.676, 2.772, 14.966], [-0.026, 5.582, 15.024], [-3.278, 3.703, 16.285], [3.192, 3.702, 16.28], [-0.043, 3.698, 16.28], [1.578, 4.639, 17.566], [-1.662, 4.64, 17.561], [-0.044, 1.838, 17.564], [1.577, 2.766, 18.828], [-1.661, 2.766, 18.828], [-0.044, 5.57, 18.826], [-3.282, 3.707, 20.096], [3.195, 3.706, 20.094], [-0.044, 3.706, 20.095], [1.575, 4.636, 21.365], [-1.664, 4.635, 21.365], [-0.044, 1.83, 21.365]]}, "structure_relaxed_in_r2scan": {"lattice_angstrom": [[4.858, 2.805, 0.0], [-4.858, 2.805, 0.0], [1.572, -0.963, 36.398]], "species": ["Nb", "Nb", "Nb", "C", "C", "C", "Nb", "Nb", "Nb", "O", "O", "O", "Zn", "Zn", "Zn", "O", "O", "O", "Zn", "Zn", "Zn", "O", "O", "O", "Zn", "Zn", "Zn", "O", "O", "O", "Zn", "Zn", "Zn", "O", "O", "O", "Zn", "Zn", "Zn", "O", "O", "O", "Zn", "Zn", "Zn", "O", "O", "O", "Zn", "Zn", "Zn", "O", "O", "O", "Zn", "Zn", "Nb", "O", "O", "Nb", "Nb", "Nb", "C", "C", "C", "Nb", "Nb", "Nb", "C", "C", "C", "Nb", "Nb", "Nb", "C", "C", "C", "Nb", "Nb", "Nb", "C", "C", "C"], "cartesian_positions_angstrom": [[0.002, 3.749, -13.679], [3.24, 3.745, -13.688], [-3.236, 3.746, -13.67], [0.001, 1.873, -12.445], [1.623, 4.677, -12.447], [-1.616, 4.678, -12.446], [4.857, 2.799, -11.29], [1.626, 2.803, -11.291], [-1.615, 2.794, -11.292], [0.002, 3.746, -10.105], [3.24, 3.746, -10.102], [1.622, 0.942, -10.107], [3.24, 3.747, -8.112], [0.001, 3.746, -8.116], [1.62, 0.942, -8.118], [4.86, 2.812, -7.518], [-1.619, 2.813, -7.518], [1.62, 2.811, -7.518], [-1.619, 2.808, -5.524], [0.001, 0.003, -5.524], [1.62, 2.808, -5.524], [1.62, 0.938, -4.916], [-1.619, 0.938, -4.917], [0.0, 3.743, -4.916], [1.619, 0.935, -2.929], [-1.619, 0.935, -2.929], [0.0, 3.74, -2.929], [-1.619, 2.805, -2.296], [0.0, 0.0, -2.296], [1.619, 2.805, -2.296], [-1.619, 2.805, -0.316], [0.0, 0.0, -0.316], [1.619, 2.805, -0.316], [1.619, 0.935, 0.316], [-1.619, 0.935, 0.316], [0.0, 3.74, 0.316], [1.619, 0.935, 2.296], [-1.619, 0.935, 2.296], [0.0, 3.74, 2.296], [-1.619, 2.805, 2.929], [0.0, 0.0, 2.929], [1.619, 2.805, 2.929], [-1.608, 2.792, 4.895], [-0.016, -0.012, 4.899], [1.617, 2.816, 4.895], [1.617, 0.93, 5.499], [-1.621, 0.93, 5.573], [-0.003, 3.736, 5.572], [-3.209, 3.752, 7.437], [-0.007, 3.692, 7.543], [3.198, 3.749, 7.544], [1.613, 2.765, 8.179], [-4.82, 2.822, 8.17], [-1.652, 2.811, 8.176], [1.61, 2.455, 10.181], [-1.922, 2.958, 10.178], [-4.802, 2.825, 10.259], [-0.007, 3.725, 10.364], [-1.622, 0.925, 10.362], [-3.333, 3.68, 12.514], [-0.047, 3.73, 12.549], [3.215, 3.687, 12.547], [-0.068, 1.835, 13.697], [1.563, 4.62, 13.698], [-1.64, 4.653, 13.691], [1.559, 2.762, 14.975], [-1.675, 2.76, 14.969], [-0.035, 5.584, 14.99], [-3.287, 3.703, 16.261], [3.191, 3.706, 16.275], [-0.044, 3.703, 16.274], [1.584, 4.656, 17.594], [-1.661, 4.647, 17.583], [-0.036, 1.843, 17.596], [1.578, 2.774, 18.838], [-1.659, 2.776, 18.836], [-0.047, 5.577, 18.833], [-3.275, 3.705, 20.095], [3.192, 3.707, 20.081], [-0.047, 3.7, 20.077], [1.577, 4.646, 21.383], [-1.665, 4.645, 21.38], [-0.043, 1.841, 21.38]]}}], "notes_on_the_results": {"notes": ["in cell 1 the two interfaces together hold much more O than the semiconductor's formula gives, as the search could add and remove atoms; a real contact with less O to draw on could have another barrier", "at electron barriers under 0.37 eV the Fermi level is inside r²SCAN's own conduction band, whose electrons may hold the barrier up", "a negative interface energy may mean that the two crystals gain by reacting, or may come from where a free chemical potential was put in its range. The barrier is that of the arrangements found, and another search could give a different one", "the search could add or remove atoms at the chemical potentials given, as if from a reservoir, and the interface energy includes what that gained; had the two crystals been their only source, with pure elements left over, the same cells would give 0.83 J/m², or less if those elements reacted in turn"]}, "run_times": ["structure search with the learned potential PET-MAD, 2 runs (83 to 195 atoms): 269 to 625 s each on 16 vCPUs (AMD EPYC).", "r²SCAN relaxation in our DFT code (83 atoms): 422 s on 16 vCPUs (Intel Xeon).", "r²SCAN single point in our DFT code (83 atoms): 281 s on 16 vCPUs (Intel Xeon)."]}